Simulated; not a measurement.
{"material": "amorphous Ta₀.₆Si₀.₄O₁.₄N₀.₆ on 4H-SiC", "family": "amorphous insulators on GaN and silicon carbide", "design": {"channel": "4H-SiC", "host": "Ta", "guest": "Si", "share": 0.4, "nitrogen": 0.3}, "what": "band alignment of amorphous Ta₀.₆Si₀.₄O₁.₄N₀.₆ on 4H-SiC(0001)", "method": "The line-up is the mean of 10 stacks in r²SCAN, and the insulator's edges are the median of 6 vibrating cells in dielectric-dependent PBE0. All were quenched with the learned potential PET-MAD. The channel's edges are HSE06's, with spin–orbit coupling. The code is our DFT code, but for the channel's lattice and spin–orbit shift and the permittivity, which are VASP's. The interfaces are abrupt, with no interlayer. A stack has a gap if r²SCAN gives it over 0.3 eV at its one k-point. The others are averaged in, and the barriers are unsound if they are the majority. The optical permittivity is from r²SCAN in VASP.", "check_against_measurements": {"summary": "Barriers for holes were compared with 18 photoemission values from three groups, mostly of simple oxides on GaN. A change of insulator within one group's values was 0.63 eV off, against 1.03 eV for predicting no change, but among the metal oxides alone it was hardly better than predicting no change. Barriers for electrons failed the same check (1.6 eV off, no better than no change), and oxynitrides, the interface's own dipole and the other properties are unchecked.", "properties": {"barrier for holes": {"bar": "missed, with an error in a change of 0.63 eV, where 0.5 was allowed and predicting no change gives 1.03", "least_change_taken_as_resolved": "0.65 eV"}}, "failed": {"barrier for electrons": "an error in a change of 1.63 eV, against a bar of 0.50 and 1.60 for predicting no change"}}, "known_limit": "Against 12 measured cases on GaN and SiC, ten of this method's conduction edges were within about 0.8 eV, as often high as low. MgO's was about 3 eV too low, and that of an oxide of Al and Ti 1.5 eV too high. So a change in the barrier for electrons between insulators was no better than predicting none.", "caveats": ["By our own rule, a cell is partly crystallised if its cations' strongest Bragg peak is over half a perfect crystal's. Glassy ones have 0.15 to 0.4 of it, and some lie between.", "The hybrid's gaps of these glasses can miss those of real films by about 2 eV either way. Silica's is 9.9 eV against a measured 8.9 (Afanas'ev and Stesmans, 2000), and MgO's barriers on GaN are 2.3 eV for holes and 0.1 for electrons, against a measured 1.2 and 2.8 (Supardan and colleagues, 2019)."], "percent_of_stacks_with_a_gap": 100.0, "channel_gap_ev": 3.137, "values": {"electron_barrier_ev": 0.091, "hole_barrier_ev": 1.263, "insulator_gap_ev": 4.491, "density_g_cm3": 5.778, "optical_permittivity": 4.01}, "standard_errors_of_sampling": {"electron_barrier_ev": 0.104, "hole_barrier_ev": 0.11, "insulator_gap_ev": 0.114, "density_g_cm3": 0.099, "optical_permittivity": 0.07}, "partly_crystallised_but_counted_with_the_rest": {"stacks": "0 of 10", "cells_of_the_glass": "0 of 6"}, "definitions": "The barrier for holes is the channel's valence edge less the insulator's, and that for electrons is the insulator's conduction edge less the channel's. By our own rule, the glass's valence edge passes over one filled level for every 20 anions, which in oxides usually puts it 0.2 to 0.7 eV under the highest, and with nitrogen can put it further. Its conduction edge passes over up to as many empty levels that are spread over fewer than ten atoms.", "run_times": ["r²SCAN and HSE06 on the channel's crystal in our DFT code (8 atoms): 8 s on 16 vCPUs (Intel Xeon).", "melt, quench and vibrations of the glass with PET-MAD, 6 runs (105 atoms): 1,956 to 2,543 s each on 4 vCPUs (AMD EPYC).", "r²SCAN relaxation of the glass in our DFT code, 6 runs (105 atoms): 209 to 774 s each on 16 vCPUs (Intel Xeon).", "levels of the glass in our DFT code, once with HSE06 and twice with dielectric-dependent PBE0, 6 runs (105 atoms): 257 to 499 s each on 16 vCPUs (Intel Xeon).", "melt and quench of the insulator on the channel with PET-MAD, 10 runs (283 atoms): 594 to 4,422 s each on 16 vCPUs (AMD EPYC, Intel Xeon).", "r²SCAN relaxation of the stack in our DFT code, 10 runs (379 atoms): 228 to 555 s each on 16 vCPUs (Intel Xeon)."]}